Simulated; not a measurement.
{"formula": "AgMgF4", "space_group": "P2_1/c", "property": "relaxed structure and formation energy", "method": {"name": "r²SCAN", "program": "dft", "known_error": "On oxides and halides in our tests, it missed measured formation enthalpies by 0.07 eV per atom and volumes by 1% on average. Its competing phases and elements may have used any of our builds. Put on one zero, their energies agreed within 0.13 meV per atom in nine of ten, but about one magnetic run in fifty ended in another state."}, "notes": ["DFT took every step of the relaxation. No distortion of lower symmetry was looked for, except any that an order of spins or orbitals brings, so the crystal may be unstable against one.", "The hull is built from a list of measured and predicted phases of these elements, in the same method. Most of those were relaxed by a learned potential and then loosely by DFT, which in a few left the potential's cell as it was.", "In our tests the cohesive energies of 22 transition metals missed by 0.4 eV per atom on average, and a compound carries its elements' errors in proportion.", "A label such as F1 counts that element's sites, in the structure's order.", "The formation energy is relative to fcc Ag, hcp Mg and F₂ molecules.", "Our list of phases has no other structure of this formula, so none was compared.", "Its gap is called direct or indirect in the zone of the magnetic cell, which is twice as large as the crystal's primitive cell and folds its bands.", "r²SCAN can choose the wrong magnetic order, or give one to a crystal that really has none."], "caution": "Some of these results are doubtful; see the notes after them.", "values": {"formation_energy_eV_per_atom": -2.541, "energy_above_hull_meV_per_atom": 41, "cohesive_energy_eV_per_atom": 3.89, "band_gap_eV": 1.07, "gap_is_direct": true, "least_direct_gap_eV": 1.07, "density_g_per_cm3": 4.61, "volume_Å3_per_atom": 12.51, "magnetic_order": "antiferromagnetic", "kind_of_order_is_decided_in_this_method": true, "net_moment_μB_per_formula_unit": 0.0, "dimensions_of_bonding": 3, "is_polar": false, "nearest_neighbours_Å": {"Mg–F": 1.96, "Ag–F": 2.03}, "neighbours": {"Ag": "6 F (2 at 2.03, 2 at 2.28 and 2 at 2.38 Å) [AgF₆ octahedron, uneven bonds, angles 69 to 111°]", "Mg": "6 F (2 at 1.96, 2 at 2.02 and 2 at 2.03 Å) [MgF₆ octahedron, angles 83 to 97°]", "F1": "1 Mg at 1.96 Å and 2 Ag at 2.03 and 2.38 Å", "F2": "2 Mg at 2.02 and 2.03 Å (136° apart) and 1 Ag at 2.28 Å"}, "shortest_distances_of_other_pairs_Å": {"Ag–Mg": 3.39, "Ag–Ag": 3.75, "Mg–Mg": 3.75}, "lowest_mixture_of_other_formulas": [{"formula": "AgF2", "space_group": "Pbca", "share_of_atoms": 0.5, "formation_energy_eV_per_atom": -1.328, "structure_is_from": "the Materials Project"}, {"formula": "MgF2", "space_group": "P4_2/mnm", "share_of_atoms": 0.5, "formation_energy_eV_per_atom": -3.835, "structure_is_from": "the Materials Project"}], "energy_above_that_mixture_meV_per_atom": 41}, "structure": {"cell": {"a": 5.632, "b": 4.866, "c": 5.714, "beta": 106.59}, "sites": [["Ag", "2a", 0, 0, 0], ["Mg", "2d", 0.5, 0, 0.5], ["F", "4e", 0.1706, 0.1674, 0.4043], ["F", "4e", 0.3703, 0.7047, 0.6823]], "relaxed_in": "r²SCAN", "before_relaxation": {"source": "a calculated one from the Alexandria database", "space_group": "P2_1/c", "cell": {"a": 5.779, "b": 4.99, "c": 5.724, "beta": 107.56}, "sites": [["Ag", "2a", 0, 0, 0], ["Mg", "2d", 0.5, 0, 0.5], ["F", "4e", 0.1553, 0.1705, 0.3625], ["F", "4e", 0.3837, 0.7385, 0.7068]]}}, "notes_on_the_results": {"notes": ["The lowest orders that were compared lie within 1 meV per magnetic atom of each other, so in this method the crystal would order only below about 10 K, if at all, unless other pairs of spins couple more strongly.", "Through its 6 F, Ag shares edges with 2 Mg, and corners with 4 Ag (Ag–F–Ag 116°) and 4 Mg. Through its 6 F, Mg shares edges with 2 Ag, and corners with 4 Ag and 4 Mg (Mg–F–Mg 136°).", "Without a U, the gap in r²SCAN of a compound with moments on an open d shell can be several times too narrow."]}, "run_times": {"relaxation_and_ground_state": ["The learned potential PET-MAD, first guess at the structure, which DFT may not use (12 atoms): 28 s on 4 vCPUs (AMD EPYC).", "r²SCAN single point, 17 runs (12 atoms): from 11 s (60 k-points, spin-polarised) to 20 s (120 k-points, spin-polarised, light settings) on 4 vCPUs (AMD EPYC), summing to 4.7 min.", "r²SCAN single point, 26 runs (spin-polarised): from 7 s (12 atoms, 126 k-points, light settings) to 30 s (24 atoms, 128 k-points) on 16 vCPUs (AMD EPYC), summing to 5.5 min.", "r²SCAN relaxation, 4 runs (12 atoms, spin-polarised): from 14 s (90 k-points, 7 steps) to 32 s (280 k-points, 8 steps) on 16 vCPUs (AMD EPYC), summing to 78 s.", "r²SCAN single point with band energies, 2 runs (24 atoms, 128 k-points, spin-polarised): 42 s (bands at 36 k-points) and 53 s (bands at 85 k-points) on 16 vCPUs (AMD EPYC).", "Together these used 2.6 vCPU-hours."]}}